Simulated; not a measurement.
{"formula": "SrRu2Ga3", "space_group": "Cmcm", "property": "Bader charges", "method": {"name": "r²SCAN, with Bader's analysis of the density", "program": "our DFT code", "known_error": "In our tests on over 100 crystals, our DFT code's and VASP's mean charges of an element differed by 0.01 e in the median, and by about 0.3 e at most, in perchlorates, where our DFT code's match a calculation with all the electrons."}, "notes": ["Sites are numbered by element in the order of the structure's list, and are given only where an element's atoms differ by 0.05 e or more.", "A Bader charge is not an oxidation state: in a salt it's usually smaller, and in an alloy it also counts how the atoms share the space.", "Our own script averages the atoms' charges, and gives any maximum of the density on a bond between two like atoms of a non-metal or metalloid to those atoms.", "Electrons between the atoms, as in an electride, count as an atom's unless the density has a maximum there."], "values": {"mean_charges_e": {"Sr": 1.37, "Ru": -0.75, "Ga": 0.04}, "charges_of_unlike_sites_e": {"Ga1": 0.15, "Ga2": -0.01}, "mean_basin_volumes_Å3": {"Sr": 19.6, "Ru": 20.7, "Ga": 17.3}}, "structure": {"cell": {"a": 10.107, "b": 7.751, "c": 5.77}, "sites": [["Sr", "4c", 0, 0.1561, 0.25], ["Ru", "8e", 0.3007, 0, 0], ["Ga", "4c", 0, 0.5552, 0.25], ["Ga", "8g", 0.1988, 0.7757, 0.25]], "relaxed_in": "r²SCAN", "starting_structure": "a calculated one from the Open Quantum Materials Database"}, "ground_state": {"method": "r²SCAN", "program": "our DFT code", "energy_above_hull_meV_per_atom": 0, "magnetic_order": "none"}, "run_times": {"this_property": ["Our DFT code, r²SCAN single point with Bader charges (12 atoms, 420 k-points): 15 s on 16 vCPUs (AMD EPYC)."]}}